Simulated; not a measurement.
{"material": "ErZn₁₂ on AlN(0001)", "family": "contacts to nitride semiconductors", "design": {"semiconductor": "AlN", "face": "(0001)", "contact": "ErZn12"}, "name": "ErZn₁₂ on AlN(0001)", "semiconductor": "AlN", "semiconductor_face": "(0001)", "contact": "ErZn12", "contact_structure": "relaxed from COD 1524775", "contact_space_group": "I4/mmm", "spin": "none, so any magnetic order is left out", "terminating_element": null, "segregated_element": null, "method": "Periodic cells of alternating semiconductor and contact, each with two interfaces and its own orientation of the contact, which takes the strain. The learned potential PET-MAD chose each cell's endings and arrangement. Our DFT code then relaxed all but the semiconductor's middle in r²SCAN (PAW, 480 eV). A barrier joins r²SCAN's Fermi level to the bulk's HSE06 band edges through the electrostatic potential in that middle, with spin–orbit coupling in the valence edge. It is the named face's, and the interface energy is the mean of that face's and the opposite one's. The interface energy is against the bulk semiconductor and the strained contact, whose strain energy is the learned potential's, at the chemical potentials given, which are in the middle of any range that is left free, and against the pure element for any added atoms. That with no reservoir has each cell at the potentials that favour it least, of those that the two crystals allow. A relaxation has settled once its forces are under 0.12 eV/Å and the next step promises under 0.03 eV, or once they are under 0.35 eV/Å and two steps have gained under 0.03 eV.", "check_against_measurements": {"summary": "This method failed its comparison with measurements on such contacts. Against published electron barriers of 13 contacts on GaN and AlN, it was 1.16 eV off (root mean square), though studies of n-type and p-type layers differ by more than that among themselves. Within one study, the difference between two contacts was 1.00 eV off, which is worse than the 0.42 eV of predicting none. AlGaN₂, BN, most compounds and interface energies are unchecked. That comparison came before the search was made to favour stoichiometric faces, and a rerun of most of its cases was still worse than predicting none. The calculated gaps of GaN and AlN are 3.15 and 5.61 eV, against a measured 3.43 (Liu et al., MRS Proceedings) and 6.02 (Physical Review B 82, 075208, 2010). So these values are this method's, and aren't known to be a real contact's.", "properties": {}}, "known_limit": "Where our DFT code holds a lanthanide's 4f shell in the core, it uses pslibrary's PAW files with an added f projector. That projector was set by agreement with VASP, so a repeat in VASP isn't wholly independent.", "notes": ["on this polar face the barrier is rough, as the potential's slope in the semiconductor's middle is followed in a straight line to the face", "the 4f electrons of Er are held in the core, as for a trivalent atom", "every interface is clean and at 0 K; the search lets the outer 3 to 4 Å of each crystal mix, which for a reactive metal can take up most or all of the contact, as that may be only 11 Å thick", "the search is short and can miss the lowest arrangement, and the barriers have no image lowering or band bending", "the k-mesh is shifted to leave out the zone's centre, so states at a band's very edge aren't sampled; a negative barrier means that the Fermi level lies in the band, and its size is rough", "VASP supplied the band edges' small steps from the k-mesh to the true extrema, and the spin–orbit shift", "the learned potential was given Y in place of Er", "in choosing the cells, any more or less N than a stoichiometric face has was priced at whichever end of the semiconductor's range of chemical potentials favours it least", "the search could add or remove outer atoms, so the element that meets the contact needn't be the one that usually ends this face"], "electron_barrier_eV": 2.24, "hole_barrier_eV": 3.37, "hse06_band_gap_eV": 5.61, "interface_energy_J_per_m2": 1.87, "interface_energy_with_no_reservoir_J_per_m2": 2.2, "values_are": "means over the cells", "cells_without_a_result": 0, "barrier_standard_error_eV": 0.19, "barrier_standard_error_is": "from the 0.27 eV by which such a contact's cells usually scatter", "chemical_potentials_against_the_elements_eV": {"Al": -1.63, "N": -1.63, "Er": -1.35, "Zn": -0.11}, "cells": [{"contact_face": "(110)", "contact_strains_percent": [5.0, 0.8], "area_angstrom2": 66.8, "formula": "Al72Er6N72Zn56", "electron_barrier_eV": 2.27, "hole_barrier_eV": 3.34, "interface_energy_J_per_m2": 1.8, "rough_electron_barrier_at_the_opposite_face_eV": 3.23, "k_mesh": [6, 2, 1], "largest_force_eV_per_angstrom": 0.035, "relaxation_settled": true, "thickest_mixed_layer_angstrom": 0.0, "contact_atoms": 62, "contact_atoms_over_3.6_angstrom_from_the_semiconductors": 46, "structure_from_the_learned_potential": {"lattice_angstrom": [[0.0, 5.38, 0.0], [-12.424, 0.0, 0.0], [-5.415, 1.754, 37.698]], "species": ["Zn", "Zn", "Zn", "Zn", "Zn", "Zn", "Zn", "Zn", "Zn", "Zn", "Zn", "Zn", "Zn", "Zn", "Zn", "Zn", "Er", "Er", "N", "N", "N", "N", "N", "N", "N", "N", "Al", "Al", "Al", "Al", "Al", "Al", "Al", "Al", "N", "N", "N", "N", "N", "N", "N", "N", "Al", "Al", "Al", "Al", "Al", "Al", "Al", "Al", "N", "N", "N", "N", "N", "N", "N", "N", "Al", "Al", "Al", "Al", "Al", "Al", "Al", "Al", "N", "N", "N", "N", "N", "N", "N", "N", "Al", "Al", "Al", "Al", "Al", "Al", "Al", "Al", "N", "N", "N", "N", "N", "N", "N", "N", "Al", "Al", "Al", "Al", "Al", "Al", "Al", "Al", "N", "N", "N", "N", "N", "N", "N", "N", "Al", "Al", "Al", "Al", "Al", "Al", "Al", "Al", "N", "N", "N", "N", "N", "N", "N", "N", "Al", "Al", "Al", "Al", "Al", "Al", "Al", "Al", "N", "N", "N", "N", "N", "N", "N", "N", "Al", "Al", "Al", "Al", "Al", "Al", "Al", "Al", "N", "N", "N", "N", "N", "N", "N", "N", "Al", "Al", "Al", "Al", "Al", "Al", "Al", "Al", "Zn", "Zn", "Zn", "Zn", "Zn", "Zn", "Zn", "Zn", "Er", "Er", "Zn", "Zn", "Zn", "Zn", "Zn", "Zn", "Zn", "Zn", "Zn", "Zn", "Zn", "Zn", "Zn", "Zn", "Zn", "Zn", "Zn", "Zn", "Zn", "Zn", "Zn", "Zn", "Zn", "Zn", "Er", "Er", "Zn", "Zn", "Zn", "Zn", "Zn", "Zn", "Zn", "Zn"], "cartesian_positions_angstrom": [[-0.756, 2.65, -15.25], [-6.96, 2.648, -15.249], [-0.835, 5.337, -15.246], [-7.042, 5.342, -15.247], [-11.012, 4.12, -14.336], [-9.207, 1.436, -14.333], [-2.977, 3.913, -14.243], [-4.821, 1.225, -14.246], [-2.174, 1.406, -13.581], [-5.621, 4.093, -13.581], [-11.853, 1.234, -13.576], [-8.363, 3.92, -13.575], [-9.928, 5.374, -12.268], [-10.292, 2.686, -12.268], [-3.607, 5.354, -12.181], [-4.191, 2.663, -12.18], [-0.667, 3.939, -12.089], [-7.126, 1.23, -12.082], [-9.327, 0.002, -10.326], [-10.861, 2.69, -10.319], [-1.52, 2.753, -10.286], [-0.064, 5.303, -10.288], [-6.248, 0.062, -10.285], [-7.704, 2.612, -10.287], [-3.136, 0.002, -10.232], [-4.629, 2.692, -10.228], [-0.006, 1.742, -9.75], [-7.762, 4.43, -9.749], [-3.054, 1.814, -9.684], [-4.712, 4.504, -9.683], [-10.889, 4.478, -9.683], [-9.301, 1.788, -9.681], [-6.15, 1.808, -9.536], [-1.616, 4.498, -9.535], [-12.416, 1.783, -7.819], [-7.773, 4.472, -7.819], [-10.87, 4.476, -7.792], [-9.318, 1.785, -7.79], [-3.092, 1.797, -7.773], [-4.673, 4.487, -7.773], [-6.196, 1.798, -7.697], [-1.57, 4.488, -7.696], [-10.874, 2.681, -7.193], [-9.315, 5.37, -7.192], [-7.776, 2.694, -7.172], [-12.414, 0.005, -7.172], [-6.229, 5.363, -7.168], [-1.537, 2.673, -7.167], [-4.634, 2.703, -7.149], [-3.132, 0.013, -7.149], [-9.318, -0.003, -5.29], [-10.871, 2.687, -5.29], [-6.22, 5.372, -5.274], [-7.772, 2.692, -5.278], [-3.113, 5.382, -5.262], [-4.652, 2.692, -5.263], [0.006, 0.002, -5.278], [-1.545, 2.683, -5.274], [-10.869, 4.48, -4.684], [0.005, 1.791, -4.676], [-7.77, 4.481, -4.676], [-9.32, 1.79, -4.684], [-4.664, 4.484, -4.67], [-6.214, 1.792, -4.685], [-1.552, 4.482, -4.685], [-3.102, 1.794, -4.67], [-10.871, 4.483, -2.781], [0.0, 1.793, -2.781], [-7.765, 4.483, -2.781], [-9.318, 1.793, -2.781], [-4.659, 4.483, -2.781], [-6.212, 1.793, -2.781], [-1.553, 4.483, -2.781], [-3.106, 1.793, -2.781], [-9.318, 0.0, -2.193], [-10.871, 2.69, -2.193], [-6.212, 5.38, -2.193], [-7.765, 2.69, -2.193], [-3.106, 5.38, -2.193], [-4.659, 2.69, -2.193], [0.0, 0.0, -2.193], [-1.553, 2.69, -2.193], [-9.318, 0.0, -0.294], [-10.871, 2.69, -0.294], [-6.212, 5.38, -0.294], [-7.765, 2.69, -0.294], [-3.106, 5.38, -0.294], [-4.659, 2.69, -0.294], [0.0, 0.0, -0.294], [-1.553, 2.69, -0.294], [-10.871, 4.483, 0.294], [0.0, 1.793, 0.294], [-7.765, 4.483, 0.294], [-9.318, 1.793, 0.294], [-4.659, 4.483, 0.294], [-6.212, 1.793, 0.294], [-1.553, 4.483, 0.294], [-3.106, 1.793, 0.294], [-10.871, 4.483, 2.193], [0.0, 1.793, 2.193], [-7.765, 4.483, 2.193], [-9.318, 1.793, 2.193], [-4.659, 4.483, 2.193], [-6.212, 1.793, 2.193], [-1.553, 4.483, 2.193], [-3.106, 1.793, 2.193], [-9.318, 0.0, 2.781], [-10.871, 2.69, 2.781], [-6.212, 5.38, 2.781], [-7.765, 2.69, 2.781], [-3.106, 5.38, 2.781], [-4.659, 2.69, 2.781], [0.0, 0.0, 2.781], [-1.553, 2.69, 2.781], [-9.314, 0.001, 4.689], [-10.87, 2.688, 4.684], [-6.212, 5.383, 4.695], [-7.764, 2.692, 4.696], [-3.109, 5.38, 4.689], [-4.66, 2.691, 4.696], [-0.0, -0.001, 4.693], [-1.554, 2.688, 4.684], [-10.866, 4.48, 5.255], [-0.0, 1.797, 5.258], [-7.764, 4.486, 5.265], [-9.32, 1.794, 5.26], [-4.66, 4.486, 5.265], [-6.212, 1.795, 5.269], [-1.558, 4.479, 5.255], [-3.104, 1.794, 5.259], [-10.859, 4.476, 7.165], [-1.564, 4.476, 7.165], [0.0, 1.798, 7.173], [-3.101, 1.794, 7.175], [-9.322, 1.795, 7.176], [-4.662, 4.489, 7.188], [-7.76, 4.489, 7.189], [-6.212, 1.799, 7.2], [-12.423, 5.37, 7.696], [-4.644, 2.694, 7.736], [-7.779, 2.694, 7.737], [-9.32, 0.006, 7.74], [-3.103, 0.006, 7.74], [-6.211, 0.004, 7.75], [-10.872, 2.69, 7.747], [-1.551, 2.69, 7.747], [-0.002, 5.341, 9.578], [-9.315, 0.011, 9.662], [-4.628, 2.692, 9.668], [-3.111, 0.009, 9.662], [-7.799, 2.694, 9.67], [-10.875, 2.683, 9.685], [-1.552, 2.681, 9.684], [-6.212, 0.013, 9.712], [-6.213, 1.822, 10.206], [-0.002, 1.729, 10.238], [-10.88, 4.479, 10.239], [-1.547, 4.476, 10.238], [-7.786, 4.501, 10.261], [-4.64, 4.498, 10.261], [-3.077, 1.776, 10.31], [-9.351, 1.778, 10.311], [-7.402, 2.943, 12.321], [-5.02, 2.943, 12.324], [-1.187, 0.518, 12.394], [-11.234, 0.521, 12.396], [-3.08, 4.372, 12.943], [-9.341, 4.375, 12.947], [-3.144, 1.686, 13.255], [-9.281, 1.693, 13.257], [-6.207, 0.268, 13.273], [-12.419, 3.166, 13.358], [-7.694, 3.015, 14.81], [-4.725, 3.015, 14.809], [-10.906, 0.406, 14.825], [-1.511, 0.41, 14.824], [-2.194, 3.123, 15.448], [-8.375, 0.293, 15.441], [-10.223, 3.123, 15.453], [-4.041, 0.289, 15.446], [0.003, 4.408, 16.365], [-6.21, 1.681, 16.409], [-12.416, 1.738, 16.408], [-6.21, 4.393, 16.366], [-3.992, 3.046, 17.287], [-10.188, 0.355, 17.29], [-8.426, 3.06, 17.294], [-2.222, 0.354, 17.286], [-1.34, 3.062, 18.112], [-7.551, 0.358, 18.119], [-11.073, 3.069, 18.119], [-4.865, 0.353, 18.113], [-9.311, 1.714, 19.435], [-3.111, 4.384, 19.424], [-3.09, 1.694, 19.424], [-9.313, 4.405, 19.44], [-12.412, 0.372, 19.433], [-6.21, 3.052, 19.435], [-11.061, 3.048, 20.755], [-4.86, 0.372, 20.739], [-1.342, 3.063, 20.74], [-7.564, 0.36, 20.758], [-2.212, 0.302, 21.573], [-8.45, 3.084, 21.604], [-10.175, 0.397, 21.605], [-3.988, 2.994, 21.574]]}, "structure_relaxed_in_r2scan": {"lattice_angstrom": [[0.0, 5.38, 0.0], [-12.424, 0.0, 0.0], [-5.413, 1.719, 37.797]], "species": ["Zn", "Zn", "Zn", "Zn", "Zn", "Zn", "Zn", "Zn", "Zn", "Zn", "Zn", "Zn", "Zn", "Zn", "Zn", "Zn", "Er", "Er", "N", "N", "N", "N", "N", "N", "N", "N", "Al", "Al", "Al", "Al", "Al", "Al", "Al", "Al", "N", "N", "N", "N", "N", "N", "N", "N", "Al", "Al", "Al", "Al", "Al", "Al", "Al", "Al", "N", "N", "N", "N", "N", "N", "N", "N", "Al", "Al", "Al", "Al", "Al", "Al", "Al", "Al", "N", "N", "N", "N", "N", "N", "N", "N", "Al", "Al", "Al", "Al", "Al", "Al", "Al", "Al", "N", "N", "N", "N", "N", "N", "N", "N", "Al", "Al", "Al", "Al", "Al", "Al", "Al", "Al", "N", "N", "N", "N", "N", "N", "N", "N", "Al", "Al", "Al", "Al", "Al", "Al", "Al", "Al", "N", "N", "N", "N", "N", "N", "N", "N", "Al", "Al", "Al", "Al", "Al", "Al", "Al", "Al", "N", "N", "N", "N", "N", "N", "N", "N", "Al", "Al", "Al", "Al", "Al", "Al", "Al", "Al", "N", "N", "N", "N", "N", "N", "N", "N", "Al", "Al", "Al", "Al", "Al", "Al", "Al", "Al", "Zn", "Zn", "Zn", "Zn", "Zn", "Zn", "Zn", "Zn", "Er", "Er", "Zn", "Zn", "Zn", "Zn", "Zn", "Zn", "Zn", "Zn", "Zn", "Zn", "Zn", "Zn", "Zn", "Zn", "Zn", "Zn", "Zn", "Zn", "Zn", "Zn", "Zn", "Zn", "Zn", "Zn", "Er", "Er", "Zn", "Zn", "Zn", "Zn", "Zn", "Zn", "Zn", "Zn"], "cartesian_positions_angstrom": [[-0.766, 2.666, -15.253], [-6.97, 2.674, -15.248], [-0.821, 5.364, -15.237], [-7.02, 5.353, -15.253], [-11.032, 4.102, -14.308], [-9.183, 1.424, -14.305], [-2.943, 3.924, -14.212], [-4.846, 1.257, -14.211], [-2.187, 1.424, -13.565], [-5.588, 4.108, -13.576], [-11.817, 1.261, -13.577], [-8.395, 3.951, -13.583], [-9.917, 5.398, -12.231], [-10.292, 2.71, -12.23], [-3.578, 5.344, -12.158], [-4.21, 2.651, -12.155], [-0.662, 3.95, -12.062], [-7.123, 1.251, -12.061], [-9.334, 0.003, -10.287], [-10.853, 2.692, -10.282], [-1.51, 2.763, -10.268], [-0.067, 5.302, -10.264], [-6.255, 0.071, -10.271], [-7.698, 2.611, -10.266], [-3.137, 0.009, -10.202], [-4.627, 2.7, -10.198], [-0.002, 1.745, -9.752], [-7.762, 4.433, -9.752], [-3.048, 1.823, -9.685], [-4.716, 4.513, -9.684], [-10.894, 4.48, -9.674], [-9.295, 1.79, -9.674], [-6.147, 1.812, -9.532], [-1.617, 4.502, -9.529], [-12.416, 1.783, -7.802], [-7.772, 4.472, -7.803], [-10.873, 4.477, -7.769], [-9.315, 1.787, -7.769], [-3.088, 1.8, -7.758], [-4.676, 4.49, -7.757], [-6.194, 1.799, -7.681], [-1.57, 4.489, -7.679], [-10.873, 2.68, -7.194], [-9.315, 5.37, -7.194], [-7.773, 2.696, -7.172], [-12.415, 0.007, -7.172], [-6.23, 5.365, -7.168], [-1.535, 2.675, -7.168], [-4.632, 2.705, -7.155], [-3.133, 0.016, -7.153], [-9.317, -0.003, -5.282], [-10.87, 2.687, -5.282], [-6.22, 5.373, -5.264], [-7.77, 2.693, -5.268], [-3.114, 5.384, -5.256], [-4.65, 2.694, -5.257], [0.006, 0.003, -5.268], [-1.545, 2.683, -5.264], [-10.869, 4.48, -4.69], [0.006, 1.792, -4.68], [-7.77, 4.482, -4.68], [-9.319, 1.79, -4.69], [-4.663, 4.485, -4.676], [-6.212, 1.793, -4.691], [-1.552, 4.483, -4.691], [-3.101, 1.796, -4.676], [-10.871, 4.483, -2.781], [0.0, 1.793, -2.781], [-7.765, 4.483, -2.781], [-9.318, 1.793, -2.781], [-4.659, 4.483, -2.781], [-6.212, 1.793, -2.781], [-1.553, 4.483, -2.781], [-3.106, 1.793, -2.781], [-9.318, 0.0, -2.193], [-10.871, 2.69, -2.193], [-6.212, 5.38, -2.193], [-7.765, 2.69, -2.193], [-3.106, 5.38, -2.193], [-4.659, 2.69, -2.193], [0.0, 0.0, -2.193], [-1.553, 2.69, -2.193], [-9.318, 0.0, -0.294], [-10.871, 2.69, -0.294], [-6.212, 5.38, -0.294], [-7.765, 2.69, -0.294], [-3.106, 5.38, -0.294], [-4.659, 2.69, -0.294], [0.0, 0.0, -0.294], [-1.553, 2.69, -0.294], [-10.871, 4.483, 0.294], [0.0, 1.793, 0.294], [-7.765, 4.483, 0.294], [-9.318, 1.793, 0.294], [-4.659, 4.483, 0.294], [-6.212, 1.793, 0.294], [-1.553, 4.483, 0.294], [-3.106, 1.793, 0.294], [-10.871, 4.483, 2.193], [0.0, 1.793, 2.193], [-7.765, 4.483, 2.193], [-9.318, 1.793, 2.193], [-4.659, 4.483, 2.193], [-6.212, 1.793, 2.193], [-1.553, 4.483, 2.193], [-3.106, 1.793, 2.193], [-9.318, 0.0, 2.781], [-10.871, 2.69, 2.781], [-6.212, 5.38, 2.781], [-7.765, 2.69, 2.781], [-3.106, 5.38, 2.781], [-4.659, 2.69, 2.781], [0.0, 0.0, 2.781], [-1.553, 2.69, 2.781], [-9.316, 0.001, 4.682], [-10.87, 2.69, 4.679], [-6.212, 5.381, 4.686], [-7.766, 2.691, 4.689], [-3.109, 5.381, 4.682], [-4.659, 2.691, 4.689], [-0.0, 0.001, 4.691], [-1.554, 2.69, 4.679], [-10.864, 4.48, 5.264], [-0.001, 1.802, 5.265], [-7.765, 4.486, 5.27], [-9.322, 1.793, 5.268], [-4.66, 4.486, 5.27], [-6.213, 1.794, 5.27], [-1.56, 4.48, 5.264], [-3.103, 1.793, 5.268], [-10.858, 4.478, 7.165], [-1.568, 4.477, 7.164], [-0.001, 1.808, 7.168], [-3.099, 1.792, 7.172], [-9.326, 1.792, 7.173], [-4.662, 4.487, 7.177], [-7.763, 4.487, 7.178], [-6.213, 1.796, 7.18], [-12.425, 5.379, 7.701], [-4.648, 2.69, 7.745], [-7.777, 2.69, 7.748], [-9.316, 0.004, 7.766], [-3.109, 0.004, 7.765], [-6.213, 0.003, 7.762], [-10.872, 2.691, 7.774], [-1.554, 2.691, 7.774], [-0.002, 5.364, 9.562], [-9.307, -0.0, 9.679], [-4.635, 2.68, 9.648], [-3.119, -0.001, 9.678], [-7.791, 2.68, 9.652], [-10.874, 2.69, 9.701], [-1.553, 2.689, 9.701], [-6.213, 0.007, 9.689], [-6.212, 1.81, 10.238], [-0.001, 1.735, 10.276], [-10.892, 4.496, 10.25], [-1.535, 4.495, 10.252], [-7.768, 4.48, 10.279], [-4.658, 4.478, 10.277], [-3.089, 1.777, 10.337], [-9.339, 1.777, 10.339], [-7.397, 2.962, 12.36], [-5.009, 2.957, 12.357], [-1.186, 0.441, 12.412], [-11.218, 0.445, 12.412], [-3.102, 4.368, 13.15], [-9.295, 4.38, 13.158], [-3.124, 1.684, 13.258], [-9.29, 1.697, 13.258], [-6.202, 0.297, 13.372], [-12.412, 3.077, 13.445], [-7.65, 2.989, 14.855], [-4.758, 2.982, 14.854], [-10.947, 0.411, 14.869], [-1.455, 0.406, 14.867], [-2.183, 3.109, 15.489], [-8.369, 0.285, 15.482], [-10.22, 3.117, 15.495], [-4.032, 0.271, 15.483], [0.016, 4.39, 16.456], [-6.208, 1.686, 16.495], [-12.416, 1.717, 16.494], [-6.199, 4.378, 16.453], [-3.996, 3.036, 17.36], [-10.186, 0.354, 17.357], [-8.41, 3.072, 17.367], [-2.213, 0.32, 17.353], [-1.333, 3.04, 18.189], [-7.535, 0.361, 18.206], [-11.069, 3.046, 18.194], [-4.87, 0.352, 18.196], [-9.304, 1.711, 19.517], [-3.111, 4.366, 19.504], [-3.089, 1.678, 19.507], [-9.308, 4.399, 19.514], [-12.41, 0.367, 19.518], [-6.208, 3.032, 19.525], [-11.076, 3.044, 20.832], [-4.88, 0.358, 20.816], [-1.321, 3.043, 20.82], [-7.541, 0.36, 20.838], [-2.204, 0.289, 21.664], [-8.439, 3.09, 21.704], [-10.174, 0.379, 21.696], [-3.99, 2.988, 21.674]]}}, {"contact_face": "(100)", "contact_strains_percent": [6.9, 5.0], "area_angstrom2": 50.1, "formula": "Al54Er5N54Zn35", "electron_barrier_eV": 2.21, "hole_barrier_eV": 3.4, "interface_energy_J_per_m2": 1.94, "rough_electron_barrier_at_the_opposite_face_eV": 2.49, "k_mesh": [6, 4, 1], "largest_force_eV_per_angstrom": 0.119, "relaxation_settled": true, "thickest_mixed_layer_angstrom": 0.0, "contact_atoms": 40, "contact_atoms_over_3.6_angstrom_from_the_semiconductors": 28, "structure_from_the_learned_potential": {"lattice_angstrom": [[0.0, 5.38, 0.0], [-9.318, 0.0, 0.0], [0.189, 1.474, 36.218]], "species": ["Zn", "Zn", "Zn", "Zn", "Zn", "Zn", "Zn", "Zn", "Zn", "Zn", "Er", "Zn", "Er", "N", "N", "N", "N", "N", "N", "Al", "Al", "Al", "Al", "Al", "Al", "N", "N", "N", "N", "N", "N", "Al", "Al", "Al", "Al", "Al", "Al", "N", "N", "N", "N", "N", "N", "Al", "Al", "Al", "Al", "Al", "Al", "N", "N", "N", "N", "N", "N", "Al", "Al", "Al", "Al", "Al", "Al", "N", "N", "N", "N", "N", "N", "Al", "Al", "Al", "Al", "Al", "Al", "N", "N", "N", "N", "N", "N", "Al", "Al", "Al", "Al", "Al", "Al", "N", "N", "N", "N", "N", "N", "Al", "Al", "Al", "Al", "Al", "Al", "N", "N", "N", "N", "N", "N", "Al", "Al", "Al", "Al", "Al", "Al", "N", "N", "N", "N", "N", "N", "Al", "Al", "Al", "Al", "Al", "Al", "Zn", "Zn", "Zn", "Zn", "Er", "Zn", "Zn", "Zn", "Zn", "Zn", "Zn", "Zn", "Zn", "Er", "Zn", "Zn", "Zn", "Zn", "Zn", "Zn", "Zn", "Zn", "Zn", "Zn", "Zn", "Zn", "Er"], "cartesian_positions_angstrom": [[-1.919, 0.665, -15.251], [-6.618, 0.71, -14.961], [-4.335, 4.494, -14.408], [-8.905, 2.129, -14.474], [-8.952, 4.916, -14.442], [-4.068, 1.833, -14.24], [-1.936, 3.475, -14.138], [-6.786, 3.637, -13.597], [0.035, 3.574, -12.345], [-4.673, 0.178, -12.171], [-1.748, 0.975, -12.152], [-4.865, 2.865, -12.155], [-7.566, 0.981, -11.991], [-9.31, 5.367, -10.458], [-1.549, 2.6, -10.339], [-3.102, 0.05, -10.379], [-6.212, 0.061, -10.305], [-7.777, 2.599, -10.267], [-4.665, 2.744, -10.182], [-1.566, 4.408, -9.759], [-7.755, 4.403, -9.712], [-4.648, 4.529, -9.654], [-3.132, 1.824, -9.633], [-0.02, 1.772, -9.623], [-6.178, 1.833, -9.569], [-1.552, 4.474, -7.853], [-7.766, 4.475, -7.822], [-4.654, 4.504, -7.773], [-3.108, 1.796, -7.766], [-0.006, 1.773, -7.764], [-6.208, 1.799, -7.722], [-0.005, 5.359, -7.183], [-3.094, 0.001, -7.173], [-6.217, 5.376, -7.159], [-7.774, 2.688, -7.158], [-1.555, 2.691, -7.172], [-4.652, 2.707, -7.147], [-6.217, 5.374, -5.277], [-7.771, 2.692, -5.278], [-3.098, 5.378, -5.286], [-4.656, 2.694, -5.27], [-0.002, -0.009, -5.295], [-1.552, 2.693, -5.287], [-7.768, 4.481, -4.669], [-0.003, 1.788, -4.678], [-4.657, 4.486, -4.671], [-6.213, 1.794, -4.675], [-1.552, 4.481, -4.67], [-3.103, 1.793, -4.674], [-7.765, 4.483, -2.781], [0.0, 1.793, -2.781], [-4.659, 4.483, -2.781], [-6.212, 1.793, -2.781], [-1.553, 4.483, -2.781], [-3.106, 1.793, -2.781], [-6.212, 5.38, -2.193], [-7.765, 2.69, -2.193], [-3.106, 5.38, -2.193], [-4.659, 2.69, -2.193], [0.0, 0.0, -2.193], [-1.553, 2.69, -2.193], [-6.212, 5.38, -0.294], [-7.765, 2.69, -0.294], [-3.106, 5.38, -0.294], [-4.659, 2.69, -0.294], [0.0, 0.0, -0.294], [-1.553, 2.69, -0.294], [-7.765, 4.483, 0.294], [0.0, 1.793, 0.294], [-4.659, 4.483, 0.294], [-6.212, 1.793, 0.294], [-1.553, 4.483, 0.294], [-3.106, 1.793, 0.294], [-7.765, 4.483, 2.193], [0.0, 1.793, 2.193], [-4.659, 4.483, 2.193], [-6.212, 1.793, 2.193], [-1.553, 4.483, 2.193], [-3.106, 1.793, 2.193], [-6.212, 5.38, 2.781], [-7.765, 2.69, 2.781], [-3.106, 5.38, 2.781], [-4.659, 2.69, 2.781], [0.0, 0.0, 2.781], [-1.553, 2.69, 2.781], [-6.211, 5.378, 4.69], [-7.766, 2.691, 4.683], [-3.105, 5.381, 4.689], [-4.657, 2.692, 4.698], [-0.0, -0.002, 4.691], [-1.555, 2.692, 4.698], [-7.764, 4.481, 5.261], [0.004, 1.793, 5.254], [-4.657, 4.489, 5.262], [-6.217, 1.794, 5.254], [-1.555, 4.488, 5.263], [-3.106, 1.789, 5.263], [-6.222, 1.795, 7.164], [-9.309, 1.794, 7.163], [-7.763, 4.48, 7.179], [-4.651, 4.495, 7.187], [-3.107, 1.783, 7.191], [-1.556, 4.491, 7.189], [-4.673, 2.692, 7.705], [-1.541, 2.688, 7.706], [-6.216, 0.009, 7.734], [-7.767, 2.689, 7.75], [0.007, 0.008, 7.734], [-3.103, 5.375, 7.766], [-4.686, 2.692, 9.607], [-1.536, 2.677, 9.612], [-6.215, 0.014, 9.653], [-7.773, 2.68, 9.679], [0.013, 0.013, 9.65], [-3.096, 5.374, 9.777], [-3.119, 1.84, 10.168], [-4.704, 4.461, 10.252], [-7.764, 4.481, 10.254], [-6.213, 1.794, 10.277], [-1.486, 4.448, 10.252], [-0.006, 1.784, 10.282], [-4.307, 2.831, 12.437], [-9.015, 4.182, 12.677], [-1.785, 2.828, 12.397], [-6.401, 4.46, 12.629], [-3.011, 0.114, 12.817], [-6.5, 1.742, 12.958], [0.128, 1.426, 13.106], [-0.601, 4.94, 15.038], [-5.1, 3.629, 14.756], [-7.868, 3.191, 14.89], [-5.023, 1.075, 15.051], [-7.599, 0.569, 14.916], [-3.157, 4.929, 15.591], [-1.893, 2.262, 15.507], [-6.401, 4.724, 16.747], [-1.704, 4.938, 17.561], [-8.749, 0.848, 17.315], [-4.1, 0.816, 17.629], [-8.812, 3.548, 17.344], [-4.116, 3.492, 17.48], [-6.446, 2.16, 17.735], [-1.771, 2.25, 18.485], [-3.112, 4.736, 19.74], [-0.362, 4.959, 19.703], [-4.385, 2.204, 19.719], [-8.49, 2.21, 19.515], [-6.417, 4.86, 19.635]]}, "structure_relaxed_in_r2scan": {"lattice_angstrom": [[0.0, 5.38, 0.0], [-9.318, 0.0, 0.0], [0.232, 1.498, 36.218]], "species": ["Zn", "Zn", "Zn", "Zn", "Zn", "Zn", "Zn", "Zn", "Zn", "Zn", "Er", "Zn", "Er", "N", "N", "N", "N", "N", "N", "Al", "Al", "Al", "Al", "Al", "Al", "N", "N", "N", "N", "N", "N", "Al", "Al", "Al", "Al", "Al", "Al", "N", "N", "N", "N", "N", "N", "Al", "Al", "Al", "Al", "Al", "Al", "N", "N", "N", "N", "N", "N", "Al", "Al", "Al", "Al", "Al", "Al", "N", "N", "N", "N", "N", "N", "Al", "Al", "Al", "Al", "Al", "Al", "N", "N", "N", "N", "N", "N", "Al", "Al", "Al", "Al", "Al", "Al", "N", "N", "N", "N", "N", "N", "Al", "Al", "Al", "Al", "Al", "Al", "N", "N", "N", "N", "N", "N", "Al", "Al", "Al", "Al", "Al", "Al", "N", "N", "N", "N", "N", "N", "Al", "Al", "Al", "Al", "Al", "Al", "Zn", "Zn", "Zn", "Zn", "Er", "Zn", "Zn", "Zn", "Zn", "Zn", "Zn", "Zn", "Zn", "Er", "Zn", "Zn", "Zn", "Zn", "Zn", "Zn", "Zn", "Zn", "Zn", "Zn", "Zn", "Zn", "Er"], "cartesian_positions_angstrom": [[-1.931, 0.723, -15.236], [-6.641, 0.686, -14.99], [-4.447, 4.457, -14.384], [-8.906, 2.113, -14.488], [-8.986, 4.935, -14.425], [-4.078, 1.799, -14.219], [-2.004, 3.488, -14.065], [-6.834, 3.641, -13.546], [0.027, 3.53, -12.43], [-4.614, 0.186, -12.169], [-1.704, 0.986, -12.149], [-4.833, 2.877, -12.141], [-7.541, 1.009, -12.004], [-9.308, 5.389, -10.407], [-1.549, 2.6, -10.272], [-3.102, 0.058, -10.345], [-6.208, 0.068, -10.281], [-7.763, 2.598, -10.204], [-4.661, 2.742, -10.142], [-1.56, 4.417, -9.77], [-7.754, 4.414, -9.73], [-4.652, 4.529, -9.66], [-3.123, 1.825, -9.631], [-0.01, 1.773, -9.623], [-6.18, 1.832, -9.567], [-1.552, 4.475, -7.826], [-7.766, 4.478, -7.801], [-4.653, 4.506, -7.752], [-3.108, 1.795, -7.736], [-0.006, 1.775, -7.734], [-6.203, 1.8, -7.696], [-0.004, 5.36, -7.188], [-3.092, 0.002, -7.178], [-6.217, 5.377, -7.168], [-7.771, 2.69, -7.174], [-1.554, 2.691, -7.182], [-4.649, 2.708, -7.156], [-6.217, 5.374, -5.266], [-7.768, 2.693, -5.27], [-3.097, 5.378, -5.273], [-4.655, 2.696, -5.259], [-0.001, -0.007, -5.281], [-1.552, 2.696, -5.276], [-7.767, 4.481, -4.678], [-0.002, 1.791, -4.69], [-4.656, 4.487, -4.68], [-6.212, 1.794, -4.687], [-1.551, 4.482, -4.678], [-3.102, 1.795, -4.684], [-7.765, 4.483, -2.781], [0.0, 1.793, -2.781], [-4.659, 4.483, -2.781], [-6.212, 1.793, -2.781], [-1.553, 4.483, -2.781], [-3.106, 1.793, -2.781], [-6.212, 5.38, -2.193], [-7.765, 2.69, -2.193], [-3.106, 5.38, -2.193], [-4.659, 2.69, -2.193], [0.0, 0.0, -2.193], [-1.553, 2.69, -2.193], [-6.212, 5.38, -0.294], [-7.765, 2.69, -0.294], [-3.106, 5.38, -0.294], [-4.659, 2.69, -0.294], [0.0, 0.0, -0.294], [-1.553, 2.69, -0.294], [-7.765, 4.483, 0.294], [0.0, 1.793, 0.294], [-4.659, 4.483, 0.294], [-6.212, 1.793, 0.294], [-1.553, 4.483, 0.294], [-3.106, 1.793, 0.294], [-7.765, 4.483, 2.193], [0.0, 1.793, 2.193], [-4.659, 4.483, 2.193], [-6.212, 1.793, 2.193], [-1.553, 4.483, 2.193], [-3.106, 1.793, 2.193], [-6.212, 5.38, 2.781], [-7.765, 2.69, 2.781], [-3.106, 5.38, 2.781], [-4.659, 2.69, 2.781], [0.0, 0.0, 2.781], [-1.553, 2.69, 2.781], [-6.212, 5.378, 4.683], [-7.764, 2.691, 4.676], [-3.106, 5.38, 4.679], [-4.66, 2.692, 4.688], [0.002, -0.002, 4.682], [-1.554, 2.691, 4.688], [-7.764, 4.479, 5.272], [0.006, 1.792, 5.262], [-4.657, 4.489, 5.272], [-6.217, 1.792, 5.266], [-1.554, 4.489, 5.269], [-3.108, 1.788, 5.268], [-6.221, 1.79, 7.162], [-9.31, 1.788, 7.155], [-7.762, 4.474, 7.175], [-4.655, 4.492, 7.178], [-3.109, 1.784, 7.174], [-1.556, 4.493, 7.174], [-4.671, 2.69, 7.734], [-1.543, 2.687, 7.722], [-6.217, 0.003, 7.768], [-7.768, 2.681, 7.777], [0.008, 0.002, 7.765], [-3.104, 5.377, 7.79], [-4.679, 2.687, 9.617], [-1.537, 2.684, 9.597], [-6.218, 0.005, 9.674], [-7.775, 2.668, 9.685], [0.016, -0.004, 9.667], [-3.102, 5.379, 9.758], [-3.104, 1.846, 10.224], [-4.692, 4.452, 10.291], [-7.763, 4.46, 10.307], [-6.21, 1.793, 10.31], [-1.5, 4.439, 10.282], [-0.022, 1.778, 10.308], [-4.298, 2.826, 12.518], [-8.971, 4.156, 12.72], [-1.796, 2.819, 12.463], [-6.362, 4.496, 12.689], [-2.958, 0.114, 12.859], [-6.544, 1.791, 12.951], [0.08, 1.393, 13.109], [-0.602, 4.936, 15.054], [-5.133, 3.57, 14.85], [-7.869, 3.155, 14.912], [-5.025, 1.034, 14.99], [-7.578, 0.553, 14.893], [-3.168, 4.912, 15.6], [-1.894, 2.243, 15.548], [-6.42, 4.771, 16.814], [-1.71, 4.913, 17.58], [-8.746, 0.853, 17.308], [-4.125, 0.829, 17.626], [-8.815, 3.54, 17.344], [-4.134, 3.505, 17.501], [-6.44, 2.174, 17.892], [-1.782, 2.212, 18.481], [-3.128, 4.788, 19.78], [-0.369, 4.977, 19.731], [-4.313, 2.204, 19.742], [-8.535, 2.218, 19.527], [-6.438, 4.866, 19.67]]}}], "notes_on_the_results": {"notes": ["the search could add or remove atoms at the chemical potentials given, as if from a reservoir, and the interface energy includes what that gained; had the two crystals been their only source, with pure elements left over, the same cells would give 2.20 J/m², or less if those elements reacted in turn"]}, "run_times": ["structure search with the learned potential PET-MAD, 2 runs (148 to 206 atoms): 742 to 965 s each on 16 vCPUs (Intel Xeon).", "r²SCAN relaxation in our DFT code, 2 runs (148 to 206 atoms): 151 to 421 s each on 16 vCPUs (AMD EPYC, Intel Xeon).", "r²SCAN single point in our DFT code (206 atoms): 1,297 s on 16 vCPUs (Intel Xeon).", "r²SCAN single point in our DFT code (148 atoms): 192 s on 16 vCPUs (Intel Xeon)."]}